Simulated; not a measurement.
{"formula": "Rb2TmTe3O12", "space_group": "R-3m", "property": "relaxed structure and formation energy", "method": {"name": "r²SCAN", "program": "our DFT code", "known_error": "On compounds of trivalent lanthanides with 4f in the core in our tests, it missed measured volumes by 1.5% and five formation enthalpies by 0.1 eV per atom on average. Its competing phases and elements may have used any of our builds. Put on one zero, their energies agreed within 0.13 meV per atom in nine of ten, but about one magnetic run in fifty ended in another state."}, "notes": ["A learned potential took the relaxation's first steps, and DFT finished it. No distortion of lower symmetry was looked for, except any that an order of spins or orbitals brings, so the crystal may be unstable against one.", "The values with spin–orbit coupling rest on a further run, with no atom moved and the spins started along c. All the others leave it out. In our tests on six compounds, our DFT code and VASP differed by 0.01 eV per atom on average in the coupling's effect on the formation energy. The coupling's change in the states at the Fermi level is from a coarse mesh of k-points, which in our tests left it up to 0.06 per eV per atom off.", "The hull is built from a list of measured and predicted phases of these elements, in the same method. Most of those were relaxed by a learned potential and then loosely by DFT, which in a few left the potential's cell as it was.", "The states at the Fermi level are averaged over about 0.1 eV.", "A label such as O1 counts that element's sites, in the structure's order.", "Our list of phases has no other structure of this formula, so none was compared.", "Tm is calculated as trivalent, with its 4f electrons held in the core, so their moment and levels are left out. Its PAW file is pslibrary's, regenerated with an added f projector that was set by agreement with VASP.", "Holding 4f in the core leaves false steps in formation energy from one lanthanide to the next. In our tests against measurement, and relative to La₂O₃, the sesquioxides in plain r²SCAN are bound too weakly by 0.4 eV for each Pr, 0.25 for Nd and 0.1 for Sm, and too strongly by up to 0.1 for Tb to Er and 0.2 for Tm. Gd's and Lu's, with 4f in the valence, are 0.15 and 0.2 too weak on that scale. The steps are smaller in alloys. The energy above the hull mostly cancels these steps. A frozen 4f shell overstates the lanthanides' contraction.", "Without a U, r²SCAN can turn an insulating oxide or halide with moments into a metal.", "Its values with spin–orbit coupling are our DFT code's without it, plus the changes that VASP finds in r²SCAN, since our DFT code can't add it with our PAW files that hold 4f electrons in the core.", "r²SCAN can give a metal moments that are too large, or that the real one lacks, and can choose the wrong order."], "caution": "Some of these results are doubtful; see the notes after them.", "values": {"formation_energy_eV_per_atom": -1.627, "energy_above_hull_meV_per_atom": 22, "band_gap_eV": 0.0, "states_at_fermi_level_per_eV_per_atom": 0.32, "unenhanced_sommerfeld_coefficient_mJ_per_K2_per_mol_of_atoms": 0.75, "density_g_per_cm3": 5.36, "volume_Å3_per_atom": 15.76, "magnetic_order_without_4f_moments": "ferromagnetic", "kind_of_order_is_decided_in_this_method": false, "net_moment_without_4f_moments_μB_per_formula_unit": 1.0, "formation_energy_with_spin_orbit_eV_per_atom": -1.616, "band_gap_with_spin_orbit_eV": 0.0, "states_at_fermi_level_with_spin_orbit_per_eV_per_atom": 0.32, "dimensions_of_bonding": 3, "is_polar": false, "nearest_neighbours_Å": {"Te–O": 1.86, "Tm–O": 2.19, "Rb–O": 3.17}, "neighbours": {"Rb": "15 O (6 at 3.17 to 3.22 and 9 at 3.61 to 3.69 Å) [3 more O at 3.95 Å]", "Tm": "6 O at 2.19 Å [TmO₆ octahedron]", "Te": "6 O (2 at 1.86 and 4 at 1.95 Å) [TeO₆ octahedron, angles 85 to 95°]", "O1": "2 Te at 1.95 Å (139° apart) and 2 Rb at 3.22 and 3.61 Å", "O2": "1 Te at 1.86 Å, 1 Tm at 2.19 Å and 3 Rb (1 at 3.17 and 2 at 3.69 Å)"}, "lowest_mixture_of_other_formulas": [{"formula": "Rb2Te2O7", "space_group": "Pbam", "share_of_atoms": 0.458, "formation_energy_eV_per_atom": -1.35, "structure_is_by_analogy": true}, {"formula": "RbTe2O6", "space_group": "C2/m", "share_of_atoms": 0.25, "formation_energy_eV_per_atom": -1.272, "structure_is_by_analogy": true}, {"formula": "Tm2TeO6", "space_group": "P2_12_12_1", "share_of_atoms": 0.25, "formation_energy_eV_per_atom": -2.846, "structure_is_from": "the Materials Project"}, {"formula": "O2", "space_group": "C2/m", "share_of_atoms": 0.042, "formation_energy_eV_per_atom": -0.028, "structure_is_from": "the Materials Project"}], "energy_above_that_mixture_meV_per_atom": 22}, "structure": {"cell": {"a": 7.305, "c": 18.411}, "sites": [["Rb", "6c", 0, 0, 0.3775], ["Tm", "3a", 0, 0, 0], ["Te", "9d", 0.5, 0, 0.5], ["O", "18h", 0.1316, 0.8684, 0.1827], ["O", "18h", 0.1426, 0.8574, 0.9329]], "relaxed_in": "r²SCAN", "before_relaxation": {"source": "a calculated one from the Alexandria database", "space_group": "R-3m", "cell": {"a": 7.403, "c": 18.61}, "sites": [["Rb", "6c", 0, 0, 0.3762], ["Tm", "3a", 0, 0, 0], ["Te", "9d", 0.5, 0, 0.5], ["O", "18h", 0.1326, 0.8674, 0.1843], ["O", "18h", 0.1418, 0.8582, 0.9331]]}}, "notes_on_the_results": {"notes": ["Through its 6 O, Tm shares corners with 6 Te. Through its 6 O, Te shares corners with 2 Tm and 4 Te (Te–O–Te 139°). That count leaves out Rb.", "The formation energy is relative to bcc Rb, hcp Tm (taken without spin, though weak 5d moments would lower that metal by about 25 meV per atom in r²SCAN with 4f frozen), trigonal Te and O₂ molecules.", "The magnetic order is undecided, since the lowest states are too close to rank with confidence.", "Its Fermi level lies about 0.2 eV below a gap of about 2.3 eV, with 1 hole between them for every 18 atoms."]}, "run_times": {"relaxation_and_ground_state": ["The learned potential PET-OMat, first guess at the structure, which DFT may not use (18 atoms): 8 s on 4 vCPUs (AMD EPYC).", "Our DFT code, r²SCAN single point, 7 runs (18 atoms): from 5 s (100 k-points, light settings) to 16 s (100 k-points, spin-polarised, light settings) on 4 vCPUs (AMD EPYC), summing to 67 s.", "Our DFT code, r²SCAN single point, 5 runs: from 9 s (18 atoms, 7×7×7 k-mesh, spin-polarised) to 30 s (18 atoms, 100 k-points, spin-polarised, light settings) on 16 vCPUs, summing to 95 s.", "Our DFT code, r²SCAN relaxation, 2 runs (18 atoms): 16 s (5×5×5 k-mesh, spin-polarised, 5 steps) and 48 s (7×7×7 k-mesh, 4 steps) on 16 vCPUs (Intel Xeon).", "Our DFT code, r²SCAN single point with band energies, 2 runs (18 atoms, 7×7×7 k-mesh, spin-polarised): 24 s (bands at 17 k-points) and 39 s (bands at 101 k-points) on 16 vCPUs (Intel Xeon)."]}}